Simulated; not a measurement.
{"formula": "TlHgAsS3", "space_group": "Cmce", "property": "infrared spectrum", "method": {"name": "r²SCAN+rVV10, from the harmonic vibrations at Γ and the Born charges, with the response to a field in r²SCAN", "program": "dft", "known_error": "In our tests of r²SCAN on 200 measured infrared and Raman lines of 41 crystals, half of the frequencies were within 1.6% and nine in ten within 7%, soft ones worst, but no intensity was compared with a measurement."}, "notes": ["By symmetry, the optical modes are 10Ag + 8B1g + 7B2g + 11B3g, seen in Raman spectra alone; 10B1u + 9B2u + 7B3u, seen in infrared spectra alone; and 7Au, seen in neither.", "Only a few kinds of bond are examined in naming a mode's motion, so it may also stretch others.", "The lines are at their harmonic, transverse frequencies. Stability away from Γ wasn't calculated. Intensities are areas, averaged over directions and for a mole of the formula as it's written. A relative one has the largest as 100, and is null where symmetry forbids the line. Brackets give the direction of the field that is absorbed. Only the main shares of the kinetic energy are given.", "The values leave out spin–orbit coupling.", "The remaining notes are on the crystal's structure and ground state.", "The gap in r²SCAN+rVV10 is typically 20 to 30% too narrow, by our tests."], "caution": "Some of these results are doubtful; see the notes after them.", "values": {"infrared_active_lines": 26, "strongest_line_cm-1": 312, "its_intensity_km_per_mol": 298, "total_intensity_km_per_mol": 1795, "highest_polar_longitudinal_frequency_cm-1": 383, "lines": [{"frequency_cm-1": 19, "symmetry": "B1g", "relative_intensity": null, "raman_active": true, "kinetic_energy": "Hg 79%"}, {"frequency_cm-1": 22, "symmetry": "Ag", "relative_intensity": null, "raman_active": true, "kinetic_energy": "Hg 72%"}, {"frequency_cm-1": 25, "symmetry": "Au", "relative_intensity": null, "raman_active": false, "kinetic_energy": "Tl 66%, Hg 22%"}, {"frequency_cm-1": 26, "symmetry": "B2g", "relative_intensity": null, "raman_active": true, "kinetic_energy": "Hg 85%"}, {"frequency_cm-1": 26, "symmetry": "B3u (∥ a)", "relative_intensity": 0, "raman_active": false, "kinetic_energy": "Hg 52%, Tl 43%"}, {"frequency_cm-1": 27, "symmetry": "Au", "relative_intensity": null, "raman_active": false, "kinetic_energy": "Hg 66%, Tl 26%"}, {"frequency_cm-1": 27, "symmetry": "B1g", "relative_intensity": null, "raman_active": true, "kinetic_energy": "Tl 80%"}, {"frequency_cm-1": 28, "symmetry": "B2g", "relative_intensity": null, "raman_active": true, "kinetic_energy": "Tl 91%"}, {"frequency_cm-1": 28, "symmetry": "B1u (∥ c)", "relative_intensity": 0, "raman_active": false, "kinetic_energy": "Tl 81%"}, {"frequency_cm-1": 33, "symmetry": "Ag", "relative_intensity": null, "raman_active": true, "kinetic_energy": "Tl 88%"}, {"frequency_cm-1": 33, "symmetry": "B2u (∥ b)", "relative_intensity": 0, "raman_active": false, "kinetic_energy": "Tl 50%, Hg 46%"}, {"frequency_cm-1": 33, "symmetry": "B3g", "relative_intensity": null, "raman_active": true, "kinetic_energy": "Tl 90%"}, {"frequency_cm-1": 41, "symmetry": "B3g", "relative_intensity": null, "raman_active": true, "kinetic_energy": "Hg 64%, S 18%"}, {"frequency_cm-1": 43, "symmetry": "B3u (∥ a)", "relative_intensity": 2, "raman_active": false, "kinetic_energy": "Hg 63%"}, {"frequency_cm-1": 43, "symmetry": "B1g", "relative_intensity": null, "raman_active": true, "kinetic_energy": "Hg 59%, S 16%"}, {"frequency_cm-1": 45, "symmetry": "B2u (∥ b)", "relative_intensity": 1, "raman_active": false, "kinetic_energy": "Tl 96%"}, {"frequency_cm-1": 46, "symmetry": "B1u (∥ c)", "relative_intensity": 0, "raman_active": false, "kinetic_energy": "Hg 77%"}, {"frequency_cm-1": 47, "symmetry": "B3g", "relative_intensity": null, "raman_active": true, "kinetic_energy": "Hg 73%"}, {"frequency_cm-1": 50, "symmetry": "B1u (∥ c)", "relative_intensity": 6, "raman_active": false, "kinetic_energy": "Tl 59%, Hg 26%"}, {"frequency_cm-1": 57, "symmetry": "Ag", "relative_intensity": null, "raman_active": true, "kinetic_energy": "Tl 73%"}, {"frequency_cm-1": 59, "symmetry": "B3g", "relative_intensity": null, "raman_active": true, "kinetic_energy": "Tl 75%"}, {"frequency_cm-1": 75, "symmetry": "B2u (∥ b)", "relative_intensity": 30, "raman_active": false, "kinetic_energy": "As 47%, S 35%"}, {"frequency_cm-1": 75, "symmetry": "B3u (∥ a)", "relative_intensity": 46, "raman_active": false, "kinetic_energy": "S 34%, Hg 31%, As 26%"}, {"frequency_cm-1": 76, "symmetry": "B1u (∥ c)", "relative_intensity": 8, "raman_active": false, "kinetic_energy": "As 47%, S 29%, Hg 18%"}, {"frequency_cm-1": 76, "symmetry": "B2g", "relative_intensity": null, "raman_active": true, "kinetic_energy": "As 45%, S 41%"}, {"frequency_cm-1": 77, "symmetry": "B1g", "relative_intensity": null, "raman_active": true, "kinetic_energy": "S 34%, As 33%, Hg 31%"}, {"frequency_cm-1": 78, "symmetry": "Ag", "relative_intensity": null, "raman_active": true, "kinetic_energy": "As 49%, S 29%, Tl 21%"}, {"frequency_cm-1": 83, "symmetry": "Au", "relative_intensity": null, "raman_active": false, "kinetic_energy": "As 50%, S 38%"}, {"frequency_cm-1": 83, "symmetry": "B3g", "relative_intensity": null, "raman_active": true, "kinetic_energy": "As 52%, S 24%, Tl 16%"}, {"frequency_cm-1": 95, "symmetry": "B2u (∥ b)", "relative_intensity": 62, "raman_active": false, "kinetic_energy": "As 43%, S 42%"}, {"frequency_cm-1": 101, "symmetry": "Ag", "relative_intensity": null, "raman_active": true, "kinetic_energy": "As 44%, S 41%"}, {"frequency_cm-1": 110, "symmetry": "Au", "relative_intensity": null, "raman_active": false, "kinetic_energy": "S 92%"}, {"frequency_cm-1": 113, "symmetry": "B2g", "relative_intensity": null, "raman_active": true, "kinetic_energy": "S 86%"}, {"frequency_cm-1": 118, "symmetry": "B1u (∥ c)", "relative_intensity": 0, "raman_active": false, "kinetic_energy": "S 42%, As 38%, Hg 18%"}, {"frequency_cm-1": 119, "symmetry": "B3g", "relative_intensity": null, "raman_active": true, "kinetic_energy": "As 41%, S 40%, Hg 17%"}, {"frequency_cm-1": 122, "symmetry": "B1g", "relative_intensity": null, "raman_active": true, "kinetic_energy": "S 95%"}, {"frequency_cm-1": 124, "symmetry": "B3u (∥ a)", "relative_intensity": 14, "raman_active": false, "kinetic_energy": "S 92%"}, {"frequency_cm-1": 175, "symmetry": "B1u (∥ c)", "relative_intensity": 1, "raman_active": false, "kinetic_energy": "S 92%"}, {"frequency_cm-1": 179, "symmetry": "B3g", "relative_intensity": null, "raman_active": true, "kinetic_energy": "S 94%"}, {"frequency_cm-1": 189, "symmetry": "B2u (∥ b)", "relative_intensity": 35, "raman_active": false, "kinetic_energy": "S 68%, As 31%"}, {"frequency_cm-1": 190, "symmetry": "Ag", "relative_intensity": null, "raman_active": true, "kinetic_energy": "S 68%, As 31%"}, {"frequency_cm-1": 196, "symmetry": "B2u (∥ b)", "relative_intensity": 0, "raman_active": false, "kinetic_energy": "S 92%"}, {"frequency_cm-1": 197, "symmetry": "Ag", "relative_intensity": null, "raman_active": true, "kinetic_energy": "S 95%"}, {"frequency_cm-1": 201, "symmetry": "B1u (∥ c)", "relative_intensity": 27, "raman_active": false, "kinetic_energy": "S 64%, As 28%"}, {"frequency_cm-1": 202, "symmetry": "B1g", "relative_intensity": null, "raman_active": true, "kinetic_energy": "S 81%"}, {"frequency_cm-1": 202, "symmetry": "B3u (∥ a)", "relative_intensity": 55, "raman_active": false, "kinetic_energy": "S 81%, As 15%"}, {"frequency_cm-1": 209, "symmetry": "B3g", "relative_intensity": null, "raman_active": true, "kinetic_energy": "S 66%, As 27%"}, {"frequency_cm-1": 227, "symmetry": "B2g", "relative_intensity": null, "raman_active": true, "kinetic_energy": "S 95%"}, {"frequency_cm-1": 227, "symmetry": "Au", "relative_intensity": null, "raman_active": false, "kinetic_energy": "S 94%"}, {"frequency_cm-1": 258, "symmetry": "B2g", "relative_intensity": null, "raman_active": true, "kinetic_energy": "S 97%"}, {"frequency_cm-1": 259, "symmetry": "B1g", "relative_intensity": null, "raman_active": true, "kinetic_energy": "S 87%"}, {"frequency_cm-1": 261, "symmetry": "Au", "relative_intensity": null, "raman_active": false, "kinetic_energy": "S 98%"}, {"frequency_cm-1": 264, "symmetry": "B3u (∥ a)", "relative_intensity": 0, "raman_active": false, "kinetic_energy": "S 87%"}, {"frequency_cm-1": 266, "symmetry": "B2u (∥ b)", "relative_intensity": 28, "raman_active": false, "kinetic_energy": "S 95%"}, {"frequency_cm-1": 270, "symmetry": "Ag", "relative_intensity": null, "raman_active": true, "kinetic_energy": "S 96%"}, {"frequency_cm-1": 272, "symmetry": "B1u (∥ c)", "relative_intensity": 47, "raman_active": false, "kinetic_energy": "S 84%"}, {"frequency_cm-1": 285, "symmetry": "B3g", "relative_intensity": null, "raman_active": true, "kinetic_energy": "S 88%"}, {"frequency_cm-1": 305, "symmetry": "B2g", "relative_intensity": null, "raman_active": true, "kinetic_energy": "S 67%, As 33%", "motion": "stretches As–S"}, {"frequency_cm-1": 308, "symmetry": "Au", "relative_intensity": null, "raman_active": false, "kinetic_energy": "S 67%, As 33%", "motion": "stretches As–S"}, {"frequency_cm-1": 310, "symmetry": "B1g", "relative_intensity": null, "raman_active": true, "kinetic_energy": "S 71%, As 29%", "motion": "stretches As–S"}, {"frequency_cm-1": 312, "symmetry": "B3u (∥ a)", "relative_intensity": 100, "raman_active": false, "kinetic_energy": "S 71%, As 29%", "motion": "stretches As–S"}, {"frequency_cm-1": 317, "symmetry": "B2u (∥ b)", "relative_intensity": 76, "raman_active": false, "kinetic_energy": "S 73%, As 27%", "motion": "stretches As–S"}, {"frequency_cm-1": 318, "symmetry": "Ag", "relative_intensity": null, "raman_active": true, "kinetic_energy": "S 72%, As 27%", "motion": "stretches As–S"}, {"frequency_cm-1": 333, "symmetry": "B1u (∥ c)", "relative_intensity": 4, "raman_active": false, "kinetic_energy": "S 76%, As 24%", "motion": "stretches As–S"}, {"frequency_cm-1": 338, "symmetry": "B3g", "relative_intensity": null, "raman_active": true, "kinetic_energy": "S 76%, As 23%", "motion": "stretches As–S"}, {"frequency_cm-1": 372, "symmetry": "B1u (∥ c)", "relative_intensity": 52, "raman_active": false, "kinetic_energy": "S 76%, As 24%", "motion": "stretches As–S"}, {"frequency_cm-1": 376, "symmetry": "B2u (∥ b)", "relative_intensity": 7, "raman_active": false, "kinetic_energy": "S 75%, As 25%", "motion": "stretches As–S"}, {"frequency_cm-1": 377, "symmetry": "Ag", "relative_intensity": null, "raman_active": true, "kinetic_energy": "S 75%, As 25%", "motion": "stretches As–S"}, {"frequency_cm-1": 383, "symmetry": "B3g", "relative_intensity": null, "raman_active": true, "kinetic_energy": "S 74%, As 25%", "motion": "stretches As–S"}]}, "structure": {"cell": {"a": 8.156, "b": 9.096, "c": 16.223}, "sites": [["Tl", "8f", 0, 0.1627, 0.0498], ["Hg", "8e", 0.25, 0.3313, 0.25], ["As", "8f", 0, 0.0768, 0.3917], ["S", "8f", 0, 0.1403, 0.2591], ["S", "16g", 0.2191, 0.0774, 0.606]], "relaxed_in": "r²SCAN+rVV10", "starting_structure": "a measured one from the Crystallography Open Database"}, "ground_state": {"method": "r²SCAN+rVV10", "program": "dft", "energy_above_hull_meV_per_atom": 1, "magnetic_order": "none"}, "notes_on_the_results": {"notes": ["The Born charges, as means over directions and each element's atoms, are 2.18 for Tl, 2.54 for Hg, 1.84 for As and −2.19 for S. A line's dipole needn't follow from the mean Born charges, since their principal values run from 1.70 to 2.67 for Tl, from 0.29 to 2.89 for As and from −3.25 to −1.04 for S.", "The lowest vibration at Γ, at 19 cm⁻¹, is too near zero to tell whether the crystal would distort.", "The remaining notes are on the crystal's structure and ground state.", "Learned potentials relaxed some other structures of this formula and put them higher, and DFT didn't calculate them, so one may still be lower."]}, "run_times": {"this_property": ["r²SCAN+rVV10 finite-difference Γ-point phonons with their ground state (24 atoms, 30 k-points): 6.5 min on 16 vCPUs (Intel Xeon).", "r²SCAN DFPT permittivity and Born charges with their ground state (24 atoms, 30 k-points, further k-points of its own for the field's response): 61 s on 16 vCPUs (AMD EPYC).", "Together these used 2.0 vCPU-hours."]}}